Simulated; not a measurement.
{"formula": "Ca2AlF7", "space_group": "Pnma", "property": "shifts of the vibrations at Γ with pressure", "method": {"name": "harmonic modes at Γ, from force constants by perturbation theory in r²SCAN, in cells with 2% less and more volume, with the shape and atoms relaxed", "program": "The DFT code, with our own scripts for the modes and their slopes", "known_error": "In our tests on 14 insulators without moments, half of 62 measured slopes, all under 10 cm⁻¹ per GPa, were met within 0.4, and nine in ten within 1.1."}, "notes": ["A Grüneisen parameter is −d ln ν/d ln V, and a slope is that times the frequency over the bulk modulus, both at zero pressure and 0 K.", "In our tests, two codes' Grüneisen parameters differed by up to 0.15 for lines above 170 cm⁻¹, and mostly by up to 0.4 for those from 90 to 150, and none under 90 was compared. For a line near 90 cm⁻¹ that pressure softens fast, they were −5.9 and −4.4.", "Polar modes are taken at their transverse frequencies.", "Wavevectors q are in the reciprocal axes of the conventional cell.", "The remaining notes are on the crystal's structure and ground state.", "The gap of a halide in r²SCAN is typically 25 to 35% too narrow, by our tests."], "caution": "Some of these results are doubtful; see the notes after them.", "structure": {"cell": {"a": 7.677, "b": 6.987, "c": 9.525}, "sites": [["Ca", "4c", 0.1161, 0.25, 0.2415], ["Ca", "4c", 0.3044, 0.25, 0.8936], ["Al", "4c", 0.3118, 0.25, 0.5564], ["F", "4c", 0.0331, 0.25, 0.0088], ["F", "4c", 0.0967, 0.25, 0.6263], ["F", "4c", 0.374, 0.25, 0.1281], ["F", "8d", 0.1294, 0.5712, 0.1853], ["F", "8d", 0.2485, 0.5736, 0.9246]], "relaxed_in": "r²SCAN", "starting_structure": "a measured one from the Crystallography Open Database"}, "values": {"highest_mode_slope_cm-1_per_GPa": 7.2, "highest_mode_gruneisen_parameter": 0.82, "least_gruneisen_parameter_of_modes_from_50_cm-1": -4.1, "modes": [{"frequency_cm-1": 65, "symmetry": "B3g", "allowed_in": "Raman", "gruneisen_parameter": -3.3, "slope_cm-1_per_GPa": -2.7, "kinetic_energy_and_motion": "F 82%; turns AlF₆ groups"}, {"frequency_cm-1": 68, "symmetry": "B2g", "allowed_in": "Raman", "gruneisen_parameter": -3.0, "slope_cm-1_per_GPa": -2.6, "kinetic_energy_and_motion": "F 93%; turns AlF₆ groups"}, {"frequency_cm-1": 69, "symmetry": "Au", "allowed_in": "neither Raman nor infrared", "gruneisen_parameter": -4.1, "slope_cm-1_per_GPa": -3.6, "kinetic_energy_and_motion": "F 94%; turns AlF₆ groups"}, {"frequency_cm-1": 75, "symmetry": "B3g", "allowed_in": "Raman", "gruneisen_parameter": -2.2, "slope_cm-1_per_GPa": -2.2, "kinetic_energy_and_motion": "F 65%, Ca 28%"}, {"frequency_cm-1": 84, "symmetry": "B1u", "allowed_in": "infrared", "gruneisen_parameter": 0.1, "slope_cm-1_per_GPa": 0.1, "kinetic_energy_and_motion": "F 67%, Ca 21%"}, {"frequency_cm-1": 84, "symmetry": "B1g", "allowed_in": "Raman", "gruneisen_parameter": -1.3, "slope_cm-1_per_GPa": -1.4, "kinetic_energy_and_motion": "F 96%; turns AlF₆ groups"}, {"frequency_cm-1": 86, "symmetry": "Ag", "allowed_in": "Raman", "gruneisen_parameter": -0.7, "slope_cm-1_per_GPa": -0.8, "kinetic_energy_and_motion": "F 46%, Ca 43%"}, {"frequency_cm-1": 94, "symmetry": "B1u", "allowed_in": "infrared", "gruneisen_parameter": -0.4, "slope_cm-1_per_GPa": -0.5, "kinetic_energy_and_motion": "F 80%, Ca 16%; turns AlF₆ groups"}, {"frequency_cm-1": 105, "symmetry": "B3u", "allowed_in": "infrared", "gruneisen_parameter": 0.7, "slope_cm-1_per_GPa": 1.0, "kinetic_energy_and_motion": "F 82%, Ca 16%; turns AlF₆ groups"}, {"frequency_cm-1": 107, "symmetry": "B2g", "allowed_in": "Raman", "gruneisen_parameter": -0.4, "slope_cm-1_per_GPa": -0.5, "kinetic_energy_and_motion": "Ca 54%, F 37%"}, {"frequency_cm-1": 112, "symmetry": "Ag", "allowed_in": "Raman", "gruneisen_parameter": -0.1, "slope_cm-1_per_GPa": -0.1, "kinetic_energy_and_motion": "F 84%"}, {"frequency_cm-1": 114, "symmetry": "B1g", "allowed_in": "Raman", "gruneisen_parameter": 0.4, "slope_cm-1_per_GPa": 0.5, "kinetic_energy_and_motion": "F 71%, Ca 25%"}, {"frequency_cm-1": 118, "symmetry": "Au", "allowed_in": "neither Raman nor infrared", "gruneisen_parameter": 0.9, "slope_cm-1_per_GPa": 1.3, "kinetic_energy_and_motion": "F 53%, Ca 44%"}, {"frequency_cm-1": 120, "symmetry": "B2u", "allowed_in": "infrared", "gruneisen_parameter": -0.2, "slope_cm-1_per_GPa": -0.3, "kinetic_energy_and_motion": "F 98%; turns AlF₆ groups"}, {"frequency_cm-1": 125, "symmetry": "Au", "allowed_in": "neither Raman nor infrared", "gruneisen_parameter": 0.6, "slope_cm-1_per_GPa": 1.0, "kinetic_energy_and_motion": "F 67%, Ca 23%"}, {"frequency_cm-1": 132, "symmetry": "B1g", "allowed_in": "Raman", "gruneisen_parameter": 0.7, "slope_cm-1_per_GPa": 1.1, "kinetic_energy_and_motion": "F 54%, Ca 41%"}, {"frequency_cm-1": 134, "symmetry": "Ag", "allowed_in": "Raman", "gruneisen_parameter": 0.6, "slope_cm-1_per_GPa": 1.1, "kinetic_energy_and_motion": "F 53%, Ca 41%"}, {"frequency_cm-1": 137, "symmetry": "B2g", "allowed_in": "Raman", "gruneisen_parameter": 0.9, "slope_cm-1_per_GPa": 1.6, "kinetic_energy_and_motion": "F 56%, Ca 31%"}, {"frequency_cm-1": 144, "symmetry": "B3u", "allowed_in": "infrared", "gruneisen_parameter": -0.1, "slope_cm-1_per_GPa": -0.2, "kinetic_energy_and_motion": "Ca 56%, F 40%"}, {"frequency_cm-1": 149, "symmetry": "Ag", "allowed_in": "Raman", "gruneisen_parameter": 1.0, "slope_cm-1_per_GPa": 1.9, "kinetic_energy_and_motion": "Ca 50%, F 44%"}, {"frequency_cm-1": 155, "symmetry": "Au", "allowed_in": "neither Raman nor infrared", "gruneisen_parameter": -0.5, "slope_cm-1_per_GPa": -0.9, "kinetic_energy_and_motion": "F 93%"}, {"frequency_cm-1": 155, "symmetry": "B2u", "allowed_in": "infrared", "gruneisen_parameter": -0.6, "slope_cm-1_per_GPa": -1.1, "kinetic_energy_and_motion": "F 95%"}, {"frequency_cm-1": 163, "symmetry": "B3g", "allowed_in": "Raman", "gruneisen_parameter": -0.2, "slope_cm-1_per_GPa": -0.5, "kinetic_energy_and_motion": "F 94%"}, {"frequency_cm-1": 167, "symmetry": "B3g", "allowed_in": "Raman", "gruneisen_parameter": -0.2, "slope_cm-1_per_GPa": -0.4, "kinetic_energy_and_motion": "F 82%, Ca 18%"}, {"frequency_cm-1": 172, "symmetry": "B3u", "allowed_in": "infrared", "gruneisen_parameter": 0.84, "slope_cm-1_per_GPa": 1.8, "kinetic_energy_and_motion": "Ca 67%, F 32%"}, {"frequency_cm-1": 175, "symmetry": "Ag", "allowed_in": "Raman", "gruneisen_parameter": 0.41, "slope_cm-1_per_GPa": 0.9, "kinetic_energy_and_motion": "Ca 79%, F 21%"}, {"frequency_cm-1": 176, "symmetry": "B3u", "allowed_in": "infrared", "gruneisen_parameter": 0.02, "slope_cm-1_per_GPa": 0.0, "kinetic_energy_and_motion": "Ca 59%, F 35%"}, {"frequency_cm-1": 179, "symmetry": "B1g", "allowed_in": "Raman", "gruneisen_parameter": 0.29, "slope_cm-1_per_GPa": 0.7, "kinetic_energy_and_motion": "F 82%, Al 17%"}, {"frequency_cm-1": 181, "symmetry": "B1u", "allowed_in": "infrared", "gruneisen_parameter": 0.69, "slope_cm-1_per_GPa": 1.6, "kinetic_energy_and_motion": "F 52%, Ca 45%"}, {"frequency_cm-1": 188, "symmetry": "B2u", "allowed_in": "infrared", "gruneisen_parameter": 0.78, "slope_cm-1_per_GPa": 1.9, "kinetic_energy_and_motion": "F 93%"}, {"frequency_cm-1": 193, "symmetry": "B3g", "allowed_in": "Raman", "gruneisen_parameter": 0.75, "slope_cm-1_per_GPa": 1.9, "kinetic_energy_and_motion": "F 96%"}, {"frequency_cm-1": 196, "symmetry": "B2g", "allowed_in": "Raman", "gruneisen_parameter": 1.16, "slope_cm-1_per_GPa": 2.9, "kinetic_energy_and_motion": "Ca 51%, F 49%"}, {"frequency_cm-1": 203, "symmetry": "Ag", "allowed_in": "Raman", "gruneisen_parameter": 2.1, "slope_cm-1_per_GPa": 5.5, "kinetic_energy_and_motion": "F 75%, Ca 18%"}, {"frequency_cm-1": 209, "symmetry": "B1g", "allowed_in": "Raman", "gruneisen_parameter": 0.74, "slope_cm-1_per_GPa": 2.0, "kinetic_energy_and_motion": "F 69%, Ca 26%; bends AlF₆ groups"}, {"frequency_cm-1": 209, "symmetry": "B2u", "allowed_in": "infrared", "gruneisen_parameter": 0.91, "slope_cm-1_per_GPa": 2.4, "kinetic_energy_and_motion": "F 63%, Ca 36%"}, {"frequency_cm-1": 216, "symmetry": "B1g", "allowed_in": "Raman", "gruneisen_parameter": 0.14, "slope_cm-1_per_GPa": 0.4, "kinetic_energy_and_motion": "F 99%; bends AlF₆ groups"}, {"frequency_cm-1": 221, "symmetry": "B1u", "allowed_in": "infrared", "gruneisen_parameter": 1.02, "slope_cm-1_per_GPa": 2.9, "kinetic_energy_and_motion": "Ca 59%, F 38%"}, {"frequency_cm-1": 221, "symmetry": "B2g", "allowed_in": "Raman", "gruneisen_parameter": 0.64, "slope_cm-1_per_GPa": 1.8, "kinetic_energy_and_motion": "F 47%, Ca 41%"}, {"frequency_cm-1": 222, "symmetry": "B3g", "allowed_in": "Raman", "gruneisen_parameter": 1.49, "slope_cm-1_per_GPa": 4.3, "kinetic_energy_and_motion": "F 89%"}, {"frequency_cm-1": 225, "symmetry": "Au", "allowed_in": "neither Raman nor infrared", "gruneisen_parameter": 0.2, "slope_cm-1_per_GPa": 0.6, "kinetic_energy_and_motion": "F 87%; bends AlF₆ groups"}, {"frequency_cm-1": 226, "symmetry": "B3u", "allowed_in": "infrared", "gruneisen_parameter": 1.84, "slope_cm-1_per_GPa": 5.3, "kinetic_energy_and_motion": "F 66%, Ca 19%, Al 15%; shifts AlF₆ groups"}, {"frequency_cm-1": 234, "symmetry": "B2u", "allowed_in": "infrared", "gruneisen_parameter": 1.48, "slope_cm-1_per_GPa": 4.4, "kinetic_energy_and_motion": "F 96%"}, {"frequency_cm-1": 238, "symmetry": "Au", "allowed_in": "neither Raman nor infrared", "gruneisen_parameter": 1.34, "slope_cm-1_per_GPa": 4.1, "kinetic_energy_and_motion": "F 65%, Ca 34%"}, {"frequency_cm-1": 243, "symmetry": "B1g", "allowed_in": "Raman", "gruneisen_parameter": 2.48, "slope_cm-1_per_GPa": 7.7, "kinetic_energy_and_motion": "F 65%, Ca 35%"}, {"frequency_cm-1": 246, "symmetry": "Ag", "allowed_in": "Raman", "gruneisen_parameter": 1.37, "slope_cm-1_per_GPa": 4.3, "kinetic_energy_and_motion": "Ca 68%, F 32%"}, {"frequency_cm-1": 247, "symmetry": "Au", "allowed_in": "neither Raman nor infrared", "gruneisen_parameter": 2.09, "slope_cm-1_per_GPa": 6.6, "kinetic_energy_and_motion": "F 59%, Ca 41%"}, {"frequency_cm-1": 254, "symmetry": "B3u", "allowed_in": "infrared", "gruneisen_parameter": 1.3, "slope_cm-1_per_GPa": 4.2, "kinetic_energy_and_motion": "Ca 60%, F 39%"}, {"frequency_cm-1": 257, "symmetry": "B3g", "allowed_in": "Raman", "gruneisen_parameter": 1.99, "slope_cm-1_per_GPa": 6.6, "kinetic_energy_and_motion": "Ca 84%, F 15%"}, {"frequency_cm-1": 259, "symmetry": "B2g", "allowed_in": "Raman", "gruneisen_parameter": 1.5, "slope_cm-1_per_GPa": 5.0, "kinetic_energy_and_motion": "Ca 58%, F 39%"}, {"frequency_cm-1": 260, "symmetry": "B1u", "allowed_in": "infrared", "gruneisen_parameter": 1.64, "slope_cm-1_per_GPa": 5.5, "kinetic_energy_and_motion": "Ca 72%, F 27%"}, {"frequency_cm-1": 268, "symmetry": "B1g", "allowed_in": "Raman", "gruneisen_parameter": 1.81, "slope_cm-1_per_GPa": 6.2, "kinetic_energy_and_motion": "F 61%, Ca 39%"}, {"frequency_cm-1": 270, "symmetry": "B2u", "allowed_in": "infrared", "gruneisen_parameter": 1.92, "slope_cm-1_per_GPa": 6.6, "kinetic_energy_and_motion": "Ca 81%, F 18%"}, {"frequency_cm-1": 270, "symmetry": "Au", "allowed_in": "neither Raman nor infrared", "gruneisen_parameter": 2.1, "slope_cm-1_per_GPa": 7.3, "kinetic_energy_and_motion": "F 77%, Ca 22%; bends AlF₆ groups"}, {"frequency_cm-1": 270, "symmetry": "B2g", "allowed_in": "Raman", "gruneisen_parameter": 1.53, "slope_cm-1_per_GPa": 5.3, "kinetic_energy_and_motion": "F 70%, Ca 29%"}, {"frequency_cm-1": 275, "symmetry": "B1u", "allowed_in": "infrared", "gruneisen_parameter": 1.82, "slope_cm-1_per_GPa": 6.4, "kinetic_energy_and_motion": "Ca 53%, F 47%"}, {"frequency_cm-1": 276, "symmetry": "Ag", "allowed_in": "Raman", "gruneisen_parameter": 1.23, "slope_cm-1_per_GPa": 4.3, "kinetic_energy_and_motion": "F 67%, Ca 33%"}, {"frequency_cm-1": 277, "symmetry": "B3u", "allowed_in": "infrared", "gruneisen_parameter": 0.91, "slope_cm-1_per_GPa": 3.2, "kinetic_energy_and_motion": "F 80%, Ca 19%; bends AlF₆ groups"}, {"frequency_cm-1": 279, "symmetry": "B3g", "allowed_in": "Raman", "gruneisen_parameter": 2.72, "slope_cm-1_per_GPa": 9.7, "kinetic_energy_and_motion": "F 55%, Ca 39%"}, {"frequency_cm-1": 284, "symmetry": "B2g", "allowed_in": "Raman", "gruneisen_parameter": 1.5, "slope_cm-1_per_GPa": 5.5, "kinetic_energy_and_motion": "F 69%, Ca 29%"}, {"frequency_cm-1": 286, "symmetry": "B2u", "allowed_in": "infrared", "gruneisen_parameter": 2.21, "slope_cm-1_per_GPa": 8.1, "kinetic_energy_and_motion": "F 73%, Ca 23%; bends AlF₆ groups"}, {"frequency_cm-1": 290, "symmetry": "B1u", "allowed_in": "infrared", "gruneisen_parameter": 0.88, "slope_cm-1_per_GPa": 3.3, "kinetic_energy_and_motion": "F 88%; bends AlF₆ groups"}, {"frequency_cm-1": 295, "symmetry": "B2u", "allowed_in": "infrared", "gruneisen_parameter": 0.75, "slope_cm-1_per_GPa": 2.8, "kinetic_energy_and_motion": "F 91%; bends AlF₆ groups"}, {"frequency_cm-1": 299, "symmetry": "Au", "allowed_in": "neither Raman nor infrared", "gruneisen_parameter": 0.7, "slope_cm-1_per_GPa": 2.7, "kinetic_energy_and_motion": "F 98%; bends AlF₆ groups"}, {"frequency_cm-1": 300, "symmetry": "B3u", "allowed_in": "infrared", "gruneisen_parameter": 1.15, "slope_cm-1_per_GPa": 4.4, "kinetic_energy_and_motion": "F 87%"}, {"frequency_cm-1": 301, "symmetry": "Ag", "allowed_in": "Raman", "gruneisen_parameter": 1.33, "slope_cm-1_per_GPa": 5.1, "kinetic_energy_and_motion": "F 92%"}, {"frequency_cm-1": 310, "symmetry": "B2g", "allowed_in": "Raman", "gruneisen_parameter": 1.17, "slope_cm-1_per_GPa": 4.7, "kinetic_energy_and_motion": "F 72%, Ca 27%"}, {"frequency_cm-1": 314, "symmetry": "B1g", "allowed_in": "Raman", "gruneisen_parameter": 0.71, "slope_cm-1_per_GPa": 2.9, "kinetic_energy_and_motion": "F 94%; bends AlF₆ groups"}, {"frequency_cm-1": 317, "symmetry": "B1u", "allowed_in": "infrared", "gruneisen_parameter": 1.03, "slope_cm-1_per_GPa": 4.2, "kinetic_energy_and_motion": "F 64%, Ca 35%"}, {"frequency_cm-1": 324, "symmetry": "B3g", "allowed_in": "Raman", "gruneisen_parameter": 0.58, "slope_cm-1_per_GPa": 2.4, "kinetic_energy_and_motion": "F 97%; bends AlF₆ groups"}, {"frequency_cm-1": 331, "symmetry": "Ag", "allowed_in": "Raman", "gruneisen_parameter": 1.36, "slope_cm-1_per_GPa": 5.8, "kinetic_energy_and_motion": "F 93%; bends AlF₆ groups"}, {"frequency_cm-1": 341, "symmetry": "B2g", "allowed_in": "Raman", "gruneisen_parameter": 1.82, "slope_cm-1_per_GPa": 8.0, "kinetic_energy_and_motion": "F 90%"}, {"frequency_cm-1": 346, "symmetry": "B3u", "allowed_in": "infrared", "gruneisen_parameter": 1.41, "slope_cm-1_per_GPa": 6.2, "kinetic_energy_and_motion": "F 90%; bends AlF₆ groups"}, {"frequency_cm-1": 350, "symmetry": "B1u", "allowed_in": "infrared", "gruneisen_parameter": 0.98, "slope_cm-1_per_GPa": 4.4, "kinetic_energy_and_motion": "F 94%; bends AlF₆ groups"}, {"frequency_cm-1": 352, "symmetry": "B3u", "allowed_in": "infrared", "gruneisen_parameter": 1.44, "slope_cm-1_per_GPa": 6.5, "kinetic_energy_and_motion": "F 89%; bends AlF₆ groups"}, {"frequency_cm-1": 353, "symmetry": "Ag", "allowed_in": "Raman", "gruneisen_parameter": 1.19, "slope_cm-1_per_GPa": 5.4, "kinetic_energy_and_motion": "F 85%"}, {"frequency_cm-1": 359, "symmetry": "B1u", "allowed_in": "infrared", "gruneisen_parameter": 1.98, "slope_cm-1_per_GPa": 9.1, "kinetic_energy_and_motion": "F 78%, Ca 19%"}, {"frequency_cm-1": 362, "symmetry": "B2u", "allowed_in": "infrared", "gruneisen_parameter": 0.28, "slope_cm-1_per_GPa": 1.3, "kinetic_energy_and_motion": "F 74%, Al 23%; bends AlF₆ groups"}, {"frequency_cm-1": 362, "symmetry": "B3u", "allowed_in": "infrared", "gruneisen_parameter": 1.83, "slope_cm-1_per_GPa": 8.5, "kinetic_energy_and_motion": "F 73%, Ca 26%"}, {"frequency_cm-1": 366, "symmetry": "B2g", "allowed_in": "Raman", "gruneisen_parameter": 0.84, "slope_cm-1_per_GPa": 4.0, "kinetic_energy_and_motion": "F 86%"}, {"frequency_cm-1": 370, "symmetry": "Ag", "allowed_in": "Raman", "gruneisen_parameter": 1.6, "slope_cm-1_per_GPa": 7.6, "kinetic_energy_and_motion": "F 85%"}, {"frequency_cm-1": 370, "symmetry": "B1u", "allowed_in": "infrared", "gruneisen_parameter": 0.96, "slope_cm-1_per_GPa": 4.5, "kinetic_energy_and_motion": "F 86%; bends AlF₆ groups"}, {"frequency_cm-1": 389, "symmetry": "B3g", "allowed_in": "Raman", "gruneisen_parameter": 0.48, "slope_cm-1_per_GPa": 2.4, "kinetic_energy_and_motion": "F 83%; bends AlF₆ groups"}, {"frequency_cm-1": 389, "symmetry": "Au", "allowed_in": "neither Raman nor infrared", "gruneisen_parameter": 0.61, "slope_cm-1_per_GPa": 3.0, "kinetic_energy_and_motion": "F 66%, Al 22%; bends AlF₆ groups"}, {"frequency_cm-1": 394, "symmetry": "B1g", "allowed_in": "Raman", "gruneisen_parameter": 1.6, "slope_cm-1_per_GPa": 8.1, "kinetic_energy_and_motion": "F 96%; stretches Al–F antisymmetrically"}, {"frequency_cm-1": 397, "symmetry": "Au", "allowed_in": "neither Raman nor infrared", "gruneisen_parameter": 1.55, "slope_cm-1_per_GPa": 7.9, "kinetic_energy_and_motion": "F 94%; stretches Al–F antisymmetrically"}, {"frequency_cm-1": 402, "symmetry": "B3u", "allowed_in": "infrared", "gruneisen_parameter": 0.74, "slope_cm-1_per_GPa": 3.8, "kinetic_energy_and_motion": "F 63%, Al 26%; bends AlF₆ groups"}, {"frequency_cm-1": 404, "symmetry": "B2g", "allowed_in": "Raman", "gruneisen_parameter": 0.96, "slope_cm-1_per_GPa": 5.0, "kinetic_energy_and_motion": "F 77%"}, {"frequency_cm-1": 413, "symmetry": "Ag", "allowed_in": "Raman", "gruneisen_parameter": 0.91, "slope_cm-1_per_GPa": 4.8, "kinetic_energy_and_motion": "F 75%, Al 16%; bends AlF₆ groups"}, {"frequency_cm-1": 414, "symmetry": "B1u", "allowed_in": "infrared", "gruneisen_parameter": 0.88, "slope_cm-1_per_GPa": 4.7, "kinetic_energy_and_motion": "F 70%, Al 17%; bends AlF₆ groups"}, {"frequency_cm-1": 421, "symmetry": "B1g", "allowed_in": "Raman", "gruneisen_parameter": 0.83, "slope_cm-1_per_GPa": 4.5, "kinetic_energy_and_motion": "F 74%, Ca 16%; bends AlF₆ groups"}, {"frequency_cm-1": 428, "symmetry": "B2g", "allowed_in": "Raman", "gruneisen_parameter": 1.11, "slope_cm-1_per_GPa": 6.1, "kinetic_energy_and_motion": "F 77%"}, {"frequency_cm-1": 433, "symmetry": "B2g", "allowed_in": "Raman", "gruneisen_parameter": 1.01, "slope_cm-1_per_GPa": 5.6, "kinetic_energy_and_motion": "F 82%; bends AlF₆ groups"}, {"frequency_cm-1": 434, "symmetry": "B3g", "allowed_in": "Raman", "gruneisen_parameter": 1.15, "slope_cm-1_per_GPa": 6.4, "kinetic_energy_and_motion": "F 100%; stretches Al–F antisymmetrically"}, {"frequency_cm-1": 437, "symmetry": "B2u", "allowed_in": "infrared", "gruneisen_parameter": 1.08, "slope_cm-1_per_GPa": 6.0, "kinetic_energy_and_motion": "F 100%; stretches Al–F antisymmetrically"}, {"frequency_cm-1": 440, "symmetry": "B1u", "allowed_in": "infrared", "gruneisen_parameter": 0.71, "slope_cm-1_per_GPa": 4.0, "kinetic_energy_and_motion": "F 74%, Al 23%; bends AlF₆ groups"}, {"frequency_cm-1": 442, "symmetry": "Ag", "allowed_in": "Raman", "gruneisen_parameter": 1.25, "slope_cm-1_per_GPa": 7.1, "kinetic_energy_and_motion": "F 89%; stretches Al–F antisymmetrically"}, {"frequency_cm-1": 449, "symmetry": "B3u", "allowed_in": "infrared", "gruneisen_parameter": 0.87, "slope_cm-1_per_GPa": 5.0, "kinetic_energy_and_motion": "F 85%; bends AlF₆ groups"}, {"frequency_cm-1": 458, "symmetry": "Ag", "allowed_in": "Raman", "gruneisen_parameter": 0.84, "slope_cm-1_per_GPa": 4.9, "kinetic_energy_and_motion": "F 74%, Al 21%; bends AlF₆ groups"}, {"frequency_cm-1": 459, "symmetry": "B2g", "allowed_in": "Raman", "gruneisen_parameter": 0.88, "slope_cm-1_per_GPa": 5.2, "kinetic_energy_and_motion": "F 74%, Ca 17%; bends AlF₆ groups"}, {"frequency_cm-1": 470, "symmetry": "B3u", "allowed_in": "infrared", "gruneisen_parameter": 1.22, "slope_cm-1_per_GPa": 7.4, "kinetic_energy_and_motion": "F 98%; stretches Al–F antisymmetrically"}, {"frequency_cm-1": 492, "symmetry": "B1u", "allowed_in": "infrared", "gruneisen_parameter": 1.11, "slope_cm-1_per_GPa": 7.0, "kinetic_energy_and_motion": "F 95%; stretches Al–F antisymmetrically"}, {"frequency_cm-1": 546, "symmetry": "B2u", "allowed_in": "infrared", "gruneisen_parameter": 0.87, "slope_cm-1_per_GPa": 6.1, "kinetic_energy_and_motion": "Al 57%, F 43%; stretches Al–F antisymmetrically"}, {"frequency_cm-1": 555, "symmetry": "B3g", "allowed_in": "Raman", "gruneisen_parameter": 0.84, "slope_cm-1_per_GPa": 6.0, "kinetic_energy_and_motion": "Al 60%, F 40%; stretches Al–F antisymmetrically"}, {"frequency_cm-1": 569, "symmetry": "B3u", "allowed_in": "infrared", "gruneisen_parameter": 0.96, "slope_cm-1_per_GPa": 7.0, "kinetic_energy_and_motion": "F 95%; stretches Al–F symmetrically"}, {"frequency_cm-1": 573, "symmetry": "B2g", "allowed_in": "Raman", "gruneisen_parameter": 1.05, "slope_cm-1_per_GPa": 7.7, "kinetic_energy_and_motion": "F 92%; stretches Al–F"}, {"frequency_cm-1": 573, "symmetry": "B1u", "allowed_in": "infrared", "gruneisen_parameter": 0.97, "slope_cm-1_per_GPa": 7.1, "kinetic_energy_and_motion": "F 87%; stretches Al–F"}, {"frequency_cm-1": 574, "symmetry": "Ag", "allowed_in": "Raman", "gruneisen_parameter": 0.96, "slope_cm-1_per_GPa": 7.1, "kinetic_energy_and_motion": "F 87%; stretches Al–F"}, {"frequency_cm-1": 576, "symmetry": "Au", "allowed_in": "neither Raman nor infrared", "gruneisen_parameter": 0.75, "slope_cm-1_per_GPa": 5.5, "kinetic_energy_and_motion": "Al 52%, F 48%; stretches Al–F antisymmetrically"}, {"frequency_cm-1": 582, "symmetry": "Ag", "allowed_in": "Raman", "gruneisen_parameter": 0.94, "slope_cm-1_per_GPa": 7.0, "kinetic_energy_and_motion": "Al 51%, F 49%; stretches Al–F antisymmetrically"}, {"frequency_cm-1": 592, "symmetry": "B1u", "allowed_in": "infrared", "gruneisen_parameter": 0.9, "slope_cm-1_per_GPa": 6.8, "kinetic_energy_and_motion": "Al 52%, F 46%; stretches Al–F antisymmetrically"}, {"frequency_cm-1": 598, "symmetry": "B1g", "allowed_in": "Raman", "gruneisen_parameter": 0.66, "slope_cm-1_per_GPa": 5.0, "kinetic_energy_and_motion": "Al 57%, F 41%; stretches Al–F antisymmetrically"}, {"frequency_cm-1": 606, "symmetry": "B3u", "allowed_in": "infrared", "gruneisen_parameter": 1.09, "slope_cm-1_per_GPa": 8.5, "kinetic_energy_and_motion": "F 50%, Al 50%; stretches Al–F antisymmetrically"}, {"frequency_cm-1": 622, "symmetry": "B1u", "allowed_in": "infrared", "gruneisen_parameter": 1.13, "slope_cm-1_per_GPa": 9.0, "kinetic_energy_and_motion": "F 50%, Al 50%; stretches Al–F antisymmetrically"}, {"frequency_cm-1": 627, "symmetry": "Ag", "allowed_in": "Raman", "gruneisen_parameter": 1.09, "slope_cm-1_per_GPa": 8.8, "kinetic_energy_and_motion": "Al 51%, F 49%; stretches Al–F antisymmetrically"}, {"frequency_cm-1": 627, "symmetry": "B2g", "allowed_in": "Raman", "gruneisen_parameter": 0.94, "slope_cm-1_per_GPa": 7.6, "kinetic_energy_and_motion": "Al 53%, F 45%; stretches Al–F antisymmetrically"}, {"frequency_cm-1": 644, "symmetry": "B2g", "allowed_in": "Raman", "gruneisen_parameter": 0.85, "slope_cm-1_per_GPa": 7.1, "kinetic_energy_and_motion": "Al 53%, F 46%; stretches Al–F antisymmetrically"}, {"frequency_cm-1": 681, "symmetry": "B3u", "allowed_in": "infrared", "gruneisen_parameter": 0.82, "slope_cm-1_per_GPa": 7.2, "kinetic_energy_and_motion": "Al 57%, F 40%; stretches Al–F antisymmetrically"}], "bulk_modulus_GPa": 78, "percent_change_of_axes_for_1_percent_of_volume": {"a": 0.41, "b": 0.32, "c": 0.27}}, "ground_state": {"method": "r²SCAN", "program": "dft", "energy_above_hull_meV_per_atom": 1, "magnetic_order": "none"}, "notes_on_the_results": {"notes": ["Its harmonic spectrum, by frozen waves, leaves it unsettled whether any mode is imaginary. The lowest came out at 11i cm⁻¹ at q = (1/4, 0, 0)."]}, "run_times": {"this_property": ["r²SCAN relaxation in a fixed cell, 6 runs (40 atoms, 72 k-points): from 28 s (2 steps) to 54 s (4 steps) on 16 vCPUs (AMD EPYC), summing to 3.6 min.", "r²SCAN DFPT Γ-point phonons with their ground state, 3 runs (40 atoms, 24 k-points): 69 to 92 s each on 16 vCPUs (AMD EPYC), summing to 4.0 min.", "Together these used 2.0 vCPU-hours."]}}